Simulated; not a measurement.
{"formula": "Ba3Hf2O7", "space_group": "I4/mmm", "property": "point defect", "of": {"defect": "Dy on Ba's site", "site": ["Ba", "4e", 0, 0, 0.1861]}, "method": {"name": "r²SCAN supercell at one k-point, searched from several starting structures in PBEsol, corrected for its size, and set against HSE06's band edges, with the 4f electrons of Dy held in the core, as many as Dy³⁺ has", "program": "VASP 6.6.1, with our DFT code for the band edges and the permittivity, and pydefect 0.10.1 for the correction", "known_error": "This sort of defect wasn't checked systematically, but donors' levels deeper than 0.1 eV were 0.4 eV from measured ones on average, and anion vacancies' 0.6 eV; any level at which the 4f shell of Dy gains or loses an electron is missing, and so is any charge that needs one; formation energies were 0.5 eV off for Schottky and Frenkel pairs, nearly all in halides, and a like calculation of neutral oxygen vacancies was 0.8 eV off."}, "notes": ["Charges from +1 to −1 were calculated, in a supercell of 108 atoms whose images lie 12.5 Å apart. There, at one mean-value k-point, away from Γ, VASP relaxed eleven defect structures with PBEsol, and then, with r²SCAN, the best at each charge that the defect held. A relaxation stops, often at its first step in the second functional, once it is predicted to gain under 4 meV more in the first or 8 meV in the second, and that gain is counted. One that runs out of steps may have up to 50 meV left. The size correction (after Kumagai and Oba) uses a static permittivity of 22 to 34 by axis. Of two sites it is on the one that is lowest at a charge of +1, by 0.41 eV in PBEsol. Its other charges were started only there, and on another site its levels may differ.", "The remaining notes are on the crystal's structure and ground state.", "The gap in r²SCAN is typically 20 to 30% too narrow, by our tests."], "caution": "Some of these results are doubtful; see the notes after them.", "values": {"host_band_gap_eV": 5.19, "stable_charges": [1, 0], "further_charges_may_be_stable": true, "transition_levels": [{"charges": "+1/0", "above_valence_band_eV": 4.84, "below_conduction_band_eV": 0.35, "kind": "electron localised at the defect"}], "formation_energy_with_fermi_level_at_valence_band_top_eV": {"+1": -2.26, "0": 2.58}, "formation_energy_with_fermi_level_in_mid_gap_eV": 0.34, "growth_for_these_energies": {"favours_the_defect": "most", "chemical_potentials_from_elements_at_0_K_eV": {"Dy": -1.24, "Ba": 0.0}, "in_equilibrium_with": ["elemental Ba", "solid Ba₄Hf₃O₁₀ from the Materials Project", "solid BaDy₂O₄ from the Materials Project"]}, "unpaired_electrons_outside_4f_shells": {"+1": 0, "0": 1}, "capture_of_a_carrier": {"charge_before": 0, "captures": "hole", "zero_phonon_line_eV": 4.84, "relaxation_energy_eV": 1.31, "mean_phonon_energy_meV": 39, "huang_rhys_factor": null, "classical_barrier_to_nonradiative_capture_eV": 2.37, "emission_peak_if_radiative_eV": 3.53, "emission_width_at_300_K_eV": 0.67}}, "structure": {"cell": {"a": 4.174, "c": 21.815}, "sites": [["Ba", "2a", 0, 0, 0], ["Ba", "4e", 0, 0, 0.1861], ["Hf", "4e", 0, 0, 0.4032], ["O", "2b", 0, 0, 0.5], ["O", "4e", 0, 0, 0.3078], ["O", "8g", 0, 0.5, 0.0958]], "relaxed_in": "r²SCAN", "starting_structure": "a calculated one from the Materials Project"}, "ground_state": {"method": "r²SCAN", "program": "our DFT code", "energy_above_hull_meV_per_atom": 0, "magnetic_order": "none"}, "notes_on_the_results": {"notes": ["Aligned by the mean electrostatic potential, HSE06's valence-band top lies 0.71 eV below r²SCAN's, and its conduction-band bottom 0.33 eV above r²SCAN's, whose gap is 4.14 eV with the supercell's settings. These values leave out spin–orbit coupling, which narrows the ground state's gap by 0.04 eV. Unless it is said below, a deep level stays put while those edges move, so its depth changes by that edge's shift.", "At the level (+1/0) the electron is localised on a single Dy (one with 9 O neighbours). Its energy is taken from the orbital that it fills, in the distorted cell with that orbital empty, since r²SCAN would spread it out, and moves with the conduction-band bottom from r²SCAN to HSE06. It isn't known whether the defect can turn negative, since no starting structure put a second electron into the first one's distortion.", "At a charge of +1, it has 7 O at 2.22 to 3.12 Å, where Ba had 9 O at 2.66 to 2.95 Å (of which 2 O are now 3.19 Å away), and lies 0.3 Å off the site. At a charge of 0 the defect has the localised electron. 63% of its orbital is on one Dy, with 8% on one Ba nearby. The Dy's 9 bonds to O, of 2.22 to 3.19 Å, change by between −0.50 and +1.17 Å. The Dy moves 0.61 Å relative to those neighbours.", "At a charge of 0 the defect can capture a hole from the valence-band top, which frees 4.84 eV. The atoms then move, by 8.2 amu^½ Å in mass-weighted distance, and give 1.31 eV to phonons, so the emission peaks at 3.53 eV. Of that relaxation, 0.34 eV is the correction for the cell's size, mostly for the ions' polarisation beyond it. The motion and its forces are only those within the cell. By the forces that set off that motion, the phonons' mean energy is 39 meV, and so the Huang–Rhys factor is 33. That makes the band 0.54 eV wide at half its height in the cold, and 0.67 eV at 300 K. The two states' parabolas cross 2.4 eV up, which is the classical barrier to capture without light. Any error in HSE06's gap passes into these energies. Stiff modes rule the phonons' mean energy, and far softer ones the atoms' motion, so that Huang–Rhys factor can't be trusted. This isn't the light of a transition within Dy's own d or f shells, which wasn't calculated. The hole is taken from its band's edge, though by this method it first traps itself in this crystal, by 0.48 eV, which would lower the zero-phonon line by as much. In our tests in GaN, this method's emission peaks were 0.15 to 0.9 eV too low.", "The 4f electrons of Dy are held in the core, so any band edge, level or trapping that they would bring is left out. At a charge of −1 the extra electrons spread widely from each of the search's usual starting structures that settled in PBEsol, whose conduction band lies too low. So four distorted starting structures were relaxed again at a k-point where that band lies 0.19 eV higher. The lowest structure that kept those electrons localised gave no such state back at the usual k-point, with its atoms held. A DX centre isn't ruled out.", "O₂ is taken as no richer than at 1000 K and 1 bar, and all else is at 0 K. With the Fermi level less than 2.26 eV above the valence-band top its energy is below zero, so it would form until it had pushed the Fermi level back.", "Only the nearest neighbours are listed, so longer bonds may be left out. HSE06 often makes so wide a gap too narrow, by a few tenths of an eV or, in the widest, by over 2 eV, so levels may lie further from one edge or both than is given, and one just inside the true gap may be missed. The edges' error also passes into the formation energies of charged states, and of those with a shallow or localised carrier."]}, "run_times": {"this_property": ["Our DFT code, r²SCAN single point (12 atoms, 64 k-points): 14 s on 4 vCPUs (AMD EPYC 7R43).", "Our DFT code, HSE06 single point with band energies (12 atoms, 25 k-points, bands at 5 k-points): 24 s on 16 vCPUs (AMD EPYC).", "Our DFT code, r²SCAN single point with band energies (12 atoms, 147 k-points, bands at 4 k-points): 14 s on 4 vCPUs (Intel Xeon Platinum 8488C).", "Our DFT code, r²SCAN DFPT Γ-point phonons, permittivity and Born charges with their ground state (12 atoms, 64 k-points, further k-points of its own for the field's response): 27 s on 16 vCPUs (Intel Xeon).", "pydefect, finite-size charge corrections, 19 runs: 2 to 4 s each on 4 vCPUs, summing to 47 s.", "Its runs, timed or not, include those on the perfect crystal, and any on an element, but not those behind its hull of competing phases."]}}